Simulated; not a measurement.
{"formula": "Cu10Hg3Zn2Sn5S20", "space_group": "C2", "property": "surface energy and band edges", "of": {"face": "(0 0 1)", "terminations": ["Hg, with S at 0.60 Å, Cu at 1.27 Å, S at 1.99 Å, Sn at 2.52 Å and S at 3.08 Å beneath it as cut", "S, with Cu at 0.68 Å, S at 1.45 Å, Sn at 1.92 Å, S at 2.42 Å, Cu at 3.20 Å, S at 3.84 Å, Hg at 4.44 Å, S at 5.05 Å, Cu at 5.68 Å and S at 6.47 Å beneath it as cut"]}, "method": {"name": "r²SCAN on a slab, with HSE06 for the band edges that are marked so", "program": "dft", "known_error": "In our tests on ten faces, ionisation energies were on average 0.4 eV off in HSE06 and 0.8 in r²SCAN, and up to 1.1 and 1.7 too low (MgO), and seven faces' affinities 0.3 and 0.4 eV off on average, and up to 0.9 and 1.2; the surface energy is untested."}, "notes": ["The band edges given are the crystal's own.", "The surface stress is rough: in our test on one face of a metal, it went from 0.8 to 1.9 N/m with the mesh and the thickness.", "The slab's two sides differ, so its energy and stress are their means, and any pair of numbers is in the order of the terminations.", "The slab is bare and stoichiometric. A learned potential (PET-OMat) chose its cut and starting positions, from which r²SCAN relaxed it, with its middle held. A reconstruction may have been missed.", "The values leave out spin–orbit coupling.", "The remaining notes are on the crystal's structure and ground state.", "r²SCAN puts Cu's and Ag's filled d levels too high, so such a compound's gap is typically 0.6 to 1.1 eV too narrow, and can close."], "caution": "Some of these results are doubtful; see the notes after them.", "structure": {"cell": {"a": 12.218, "b": 5.508, "c": 24.617, "beta": 90.49}, "sites": [["Cu", "4c", -0.0058, 0, 0.2557], ["Cu", "4c", 0.105, 0.5008, 0.6449], ["Cu", "4c", 0.0957, 0.5053, 0.1529], ["Cu", "4c", 0.1979, 0.0042, 0.0504], ["Cu", "4c", 0.202, -0.0039, 0.5485], ["Hg", "2a", 0, 0.5002, 0], ["Hg", "4c", 0.2081, 0.5016, 0.7958], ["Zn", "4c", 0.0949, -0.0017, 0.4031], ["Sn", "2b", 0, 0.4981, 0.5], ["Sn", "4c", 0.1031, 0.0024, 0.8974], ["Sn", "4c", 0.1915, 0.5002, 0.3067], ["S", "4c", 0.0408, 0.7631, 0.8196], ["S", "4c", 0.0352, 0.7576, 0.3295], ["S", "4c", 0.0581, 0.2393, 0.5754], ["S", "4c", 0.0584, 0.2447, 0.0822], ["S", "4c", 0.1274, 0.2681, 0.2284], ["S", "4c", 0.1469, 0.2398, 0.7151], ["S", "4c", 0.1564, 0.7521, 0.4755], ["S", "4c", 0.1652, 0.7648, 0.9755], ["S", "4c", 0.2351, 0.7461, 0.1217], ["S", "4c", 0.2512, 0.7362, 0.6183]], "relaxed_in": "r²SCAN", "starting_structure": "a calculated one from the Materials Project", "slab": {"atoms": 80, "thickness_A": 49.2, "surface_cell": {"a": 5.51, "b": 6.7, "gamma": 114.3}}}, "values": {"mean_surface_energy_J_per_m2": 0.54, "ionisation_energy_eV": [5.65, 6.17], "electron_affinity_eV": [5.53, 6.05], "ionisation_energy_hse06_eV": [5.85, 6.63], "electron_affinity_hse06_eV": [4.99, 5.77], "work_function_eV": [5.56, 6.08], "mean_tensile_surface_stress_averaged_over_directions_N_per_m": 0.9, "outer_atoms_move_out_from_slab_middle_A": [{"Hg": 0.1}, {"S": -0.17}]}, "ground_state": {"method": "r²SCAN", "program": "dft", "energy_above_hull_meV_per_atom": 8, "magnetic_order": "none"}, "notes_on_the_results": {"notes": ["Those differ slightly, which adds to the error of any difference between the runs, and can by itself fail a check.", "Relaxing moves Hg atoms by up to 2.1 Å, so the values are of a face that has rearranged, and may no longer end as it was cut.", "The slab has no gap, because its faces have states of their own or charge passes between them. Moments or a larger reconstruction could open a gap and lower the energy.", "HSE06 was run on a mesh that is coarse for a slab with no gap, so its band edges are less sure.", "HSE06 changes the step in potential across the face by 0.4 eV, far more than usual, so its band edges are less sure.", "The cut breaks 5.9 Cu–S (2.30 Å) and 5.9 Hg–S (2.56 to 2.57 Å) bonds per nm², for the two new faces together.", "Another cut of this face gives 0.44 J/m², as the mean of its two sides.", "Another cut of this face gives 0.48 J/m².", "The remaining notes are on the crystal's structure and ground state.", "The ground state's band edges weren't searched for again with spin–orbit coupling, so its gap with that may be too wide."]}, "run_times": {"this_property": ["The learned potential PET-OMat, first guess at the structure, which DFT may not use (40 atoms): 13 s on 4 vCPUs (AMD EPYC).", "The learned potential PET-OMat, screening and relaxations of candidate slabs, 8 runs: from 8 s (at most 128 atoms) to 8.0 min (at most 128 atoms, 13 faces) on 16 vCPUs, summing to 23 min.", "r²SCAN single point, 38 runs: from 36 s (40 atoms, 55 k-points) to 17 min (120 atoms, 30 k-points, cell with vacuum) on 16 vCPUs, summing to 3.6 h.", "r²SCAN single point, 12 runs (cell with vacuum): from 11 min (240 atoms, 6 k-points) to 26 min (240 atoms, 18 k-points) on 32 vCPUs (Intel Xeon), summing to 3.5 h.", "r²SCAN single point, 3 runs (40 atoms): from 11 s (306 k-points) to 12 s (378 k-points) on one H100 GPU, summing to 35 s.", "r²SCAN single point, 3 runs: from 2.3 min (80 atoms, 36 k-points) to 11 min (120 atoms, 18 k-points, cell with vacuum) on 16 vCPUs (AMD EPYC), summing to 20 min.", "r²SCAN single point (80 atoms, 18 k-points, cell with vacuum): 7.6 min on 4 vCPUs (AMD EPYC).", "r²SCAN relaxation in a fixed cell, 3 runs (cell with vacuum, 5 steps): from 2.2 min (80 atoms, 8 k-points) to 17 min (120 atoms, 12 k-points) on 16 vCPUs, summing to 23 min.", "r²SCAN relaxation in a fixed cell, 2 runs (200 atoms, 12 k-points, cell with vacuum): 13 min (6 steps) and 17 min (7 steps) on 32 vCPUs (Intel Xeon).", "r²SCAN relaxation in a fixed cell, 16 runs (cell with vacuum): from 60 s (40 atoms, 16 k-points, 5 steps) to 17 min (120 atoms, 14 k-points, 6 steps) on 16 vCPUs, summing to 1.9 h.", "HSE06 single point with band energies (40 atoms, 15 k-points, bands at 1 k-point): 2.1 min on 32 vCPUs (Intel Xeon).", "HSE06 single point (40 atoms, 15 k-points): 3.8 min on 32 vCPUs (AMD EPYC).", "HSE06 single point with band energies (40 atoms, 15 k-points, bands at 5 k-points): 1.8 min on 32 vCPUs (AMD EPYC).", "r²SCAN single point with band energies, 5 runs: from 31 s (40 atoms, 25 k-points, bands at 1 k-point) to 21 min (160 atoms, 18 k-points, bands at 18 k-points, cell with vacuum) on 16 vCPUs (Intel Xeon), summing to 52 min.", "HSE06 single point, 6 runs (cell with vacuum): from 3.3 min (40 atoms, 12 k-points) to 14 min (80 atoms, 4 k-points) on 16 vCPUs, summing to 54 min.", "Together these used 268 vCPU-hours and 35 s of an H100.", "These runs were for 12 cuts of its faces together."]}}